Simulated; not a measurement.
{"formula": "Ce3In", "space_group": "Pm-3m", "property": "a calculation that gave no result", "of": {"calculation": "magnetocrystalline anisotropy", "settings": {"functional": "r2SCAN", "self-consistent": false}}, "method": {"name": "magnetocrystalline anisotropy, for the crystal as relaxed in r²SCAN", "program": "dft"}, "notes": ["The remaining notes are on the crystal's structure and ground state.", "r²SCAN leaves the 4f electron of trivalent Ce at the Fermi level, which can make an insulator a metal. A partly filled 4f shell has several states in r²SCAN, and a calculation can end in one that is up to 0.1 eV per atom above the lowest.", "r²SCAN can give a metal moments that are too large, or that the real one lacks, and can choose the wrong order."], "structure": {"cell": {"a": 4.897}, "sites": [["Ce", "3c", 0, 0.5, 0.5], ["In", "1a", 0, 0, 0]], "relaxed_in": "r²SCAN", "starting_structure": "a calculated one from the Materials Project"}, "ground_state": {"method": "r²SCAN", "program": "dft", "energy_above_hull_meV_per_atom": 0, "magnetic_order": "ferromagnetic"}, "notes_on_the_results": {"notes": ["No orbital moments are given, since the spins' response to spin–orbit coupling could not be solved. By its cubic symmetry the crystal has no anisotropy of second order."]}, "run_times": {"this_calculation": ["r²SCAN single point with force-theorem magnetic anisotropy, stopped by an error (4 atoms, 500 k-points, spin-polarised): 15 s on 16 vCPUs (AMD EPYC)."]}}